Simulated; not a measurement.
{"material": "Hf0.5Zr0.5O2 with Ga on 12.5% of the cation sites and compensating vacancies on 3.12% of the O sites, as a (001) film at 0% biaxial strain", "series": ["Hf0.5Zr0.5O2 with 2n Ga on cation sites and n anion vacancies, in a cell of 32 formula units, as a (001) film at 0% strain: the number n changes", "Hf0.5Zr0.5O2 with 4 X on cation sites and 2 anion vacancies, in a cell of 32 formula units, as a (001) film at 0% strain: the element X changes", "Fluorite oxides with 4 Ga on cation sites and 2 anion vacancies, in a cell of 32 formula units, as a (001) film at 0% strain: the host changes", "Hf0.5Zr0.5O2 with 4 Ga on cation sites and 2 anion vacancies, in a cell of 32 formula units, as a (001) film: the strain changes"], "method": "Plane-wave PAW DFT in our DFT code, with static nuclei, in a neutral periodic cell of 32 formula units, Hf14Zr14Ga4O62. Structures were searched with the learned potential PET-MAD, which also proposed the steps, and relaxed on r²SCAN+rVV10's forces at the k-point (¼, ¼, ¼). Values in r²SCAN, PBEsol and LDA are each relaxed again in that functional, on its own lattice, and HSE06's are single points on the r²SCAN+rVV10 structures. Energies, gaps and charges are taken on four k-points that include Γ, after a search for lower electronic states, which also tries spin in the main method, and in the others if the gap is narrow. A gap is between the last filled and the first empty level there, a defect's included. The smooth cutoff is centred at 570 eV, or 510 eV in HSE06. The film is a bulk cell with no surfaces, whose plane is held at this strain from the same composition's stress-free polar phase (positive is tensile). It can stretch and shear out of that plane. The polar phase's long axis is a, its polar and spacer layers alternate along b, and its polar axis is c. Space groups are those of the pure oxides. Each phase was tested for a plateau by relaxing its atoms further, towards 0.001 eV/Å, and then its cell if they moved, and any fall of over 0.5 meV per formula unit was kept. The cations are in one fixed quasi-random arrangement. Coordinations are Hoppe's effective ones, with their weighted bond lengths. PET-MAD tried each compensating vacancy or guest anion on each site in turn, separately in each stress-free phase. With several such vacancies that reaches only a few of their arrangements, so a phase's lowest one may lie several to tens of meV per formula unit under the one that is given. The search for the tetragonal phase leans against forms in which Hf and Zr lose their eighth bond, and of two searches for a sevenfold phase, one that keeps it whole is preferred to one that half collapses. Each rival phase is clamped to the same plane, in the lowest of the orientations that fit it best. The polar phase has the film's named orientation, and is listed again in its own lowest one, which is the fair match for its rivals. Lattices are in the first one's axes. The orientations that are tried follow the pure phase's shape and symmetry, so with dopants or vacancies an untried one can lie lower. The other methods keep the main one's orientations, which needn't be their lowest, as the functionals differ in how far they favour a denser one. A phase that wasn't found may last in an orientation that fits less well. Two cells' levels are lined up by the mean electrostatic potential at their O atoms. There is no vibrational, surface or interface energy.", "known_errors": ["The checks against measurements give mean differences, for r²SCAN+rVV10 unless another method is named. Our marks were set beforehand. A value's is in brackets, and changes between compositions or stresses have to be within 50% of their size, with 80% going the right way.", "The polar phase's lattice constants, against measured ones of HfO2 with Ce, Y or Zr and of ZrO2: 0.6% off on 16 values (mark 1%). This met our marks.", "The HSE06 gap, against a film of Hf0.5Zr0.5O2: 6% too high on 1 value (mark 10%). This met our marks.", "The tetragonal phase's energy over the monoclinic's at 0 K, against the heats of that change in hot HfO2 and ZrO2: 28% too high on 2 values (mark 30%); the change is 98% off. This missed our marks.", "Whether the dopants with which one lab found a high remanent polarisation (Y, La, Sr, Ba, Nd, Sm and Er) favour polar over monoclinic HfO2, at 6.25%, more than those with a low one (Al, Ga, In, Mg, Co and Ni): 42 of 42 pairs go the right way. This met our marks. The order within either group wasn't tested.", "Which way HfO2's phases move with more Y, Sr, Ba, Mg or Ce, against experiment: 5 of 6 go the right way. This met our marks. The wrong one is Mg's.", "Other dopants weren't checked, nor the effects of vacancies or strain.", "VASP's r²SCAN+rVV10 differs by 6% on 23 energies (of 36 meV per formula unit on average).", "In undoped crystals, on 33 energies (of 47 meV per formula unit on average), the differences from the RPA are 6% for r²SCAN+rVV10, 33% for r²SCAN, 13% for PBEsol, 35% for LDA and 50% for HSE06.", "A doped cell's stress-free phases are searched twice, the second time harder. So a lower form may remain.", "Another quasi-random arrangement of the dopants changed 84 energies between phases by 24% on average, and 28 meV per formula unit at most."], "doubts": ["Some of these results are doubtful; see the notes after them."], "energy_over_the_polar_phase_meV_per_formula_unit": {"monoclinic (P2₁/c)": {"r²SCAN+rVV10": -26.1, "PBEsol": -40.4, "LDA": -32.9, "HSE06": -44.3, "methods_agree_on_the_sign": "yes among these, but there is no value in r²SCAN"}, "antipolar orthorhombic (Pbca)": {"r²SCAN+rVV10": 20.0, "r²SCAN": 29.5, "PBEsol": 22.0, "LDA": 16.8, "HSE06": 33.9, "methods_agree_on_the_sign": "yes"}, "tetragonal (P4₂/nmc)": {"r²SCAN+rVV10": -20.8, "r²SCAN": -16.1, "PBEsol": -19.7, "LDA": -29.9, "HSE06": -16.5, "methods_agree_on_the_sign": "yes"}, "best-oriented polar": {"r²SCAN+rVV10": 0.0, "r²SCAN": 0.0, "PBEsol": 0.0, "LDA": 0.0, "HSE06": 0.0, "methods_agree_on_the_sign": "too close to tell"}}, "lowest_of_these": {"r²SCAN+rVV10": "monoclinic", "PBEsol": "monoclinic", "LDA": "monoclinic", "HSE06": "monoclinic"}, "changes": {"from": "Hf0.5Zr0.5O2 with Ga on 12.5% of the cation sites and compensating vacancies on 3.12% of the O sites, stress-free", "the monoclinic (P2₁/c) phase's energy over that of the polar phase in the film's named orientation, in meV per formula unit": {"r²SCAN+rVV10": 10.6, "PBEsol": 10.1, "LDA": 7.7, "HSE06": 15.7, "methods_agree_on_the_sign": "yes among these, but there is no value in r²SCAN"}, "the antipolar orthorhombic (Pbca) phase's energy over that of the polar phase in the film's named orientation, in meV per formula unit": {"r²SCAN+rVV10": 4.8, "r²SCAN": 6.0, "PBEsol": 4.4, "LDA": 3.3, "HSE06": 3.7, "methods_agree_on_the_sign": "yes"}, "the tetragonal (P4₂/nmc) phase's energy over that of the polar phase in the film's named orientation, in meV per formula unit": {"r²SCAN+rVV10": 13.9, "r²SCAN": 12.4, "PBEsol": 12.0, "LDA": 13.6, "HSE06": 10.2, "methods_agree_on_the_sign": "yes", "note": "In the other case the tetragonal cell has lost many of its eighth bonds."}, "the polar phase's gap, in eV": {"r²SCAN+rVV10": 0.02, "r²SCAN": 0.01, "PBEsol": 0.02, "LDA": 0.02, "HSE06": 0.02, "methods_agree_on_the_sign": "too close to tell"}, "the polar phase's last filled and first empty levels, in eV": {"HSE06": [0.01, 0.03]}}, "phases": {"polar orthorhombic (Pca2₁)": {"search": "PET-MAD relaxed 17 starts, of which 17 kept this phase, and r²SCAN+rVV10 refined 1.", "r²SCAN+rVV10": {"a_b_c_A": [5.251, 5.015, 5.061], "angles_deg": [89.6, 89.1, 90.0], "volume_per_cation_site_A3": 33.32, "by_element": {"Ga": {"coordination": 5.1, "bond_A": 1.96, "bader_charge_e": 2.0}, "Hf": {"coordination": 6.4, "bond_A": 2.116, "bader_charge_e": 2.72}, "Zr": {"coordination": 6.4, "bond_A": 2.129, "bader_charge_e": 2.68}, "O": {"coordination": 3.2, "bond_A": 2.101, "bader_charge_e": -1.35}}, "mean_anion_shifts_from_fluorite_A": {"tetragonal_along_a": 0.381, "polar_along_c": 0.194, "antipolar_along_c": 0.234}, "mean_stress_in_the_plane_GPa": -0.1, "rms_shift_from_the_pure_phase_A": 0.28}, "r²SCAN": {"a_b_c_A": [5.272, 5.027, 5.075], "angles_deg": [89.5, 89.1, 90.0]}, "PBEsol": {"a_b_c_A": [5.244, 5.013, 5.056], "angles_deg": [89.5, 89.1, 90.0]}, "LDA": {"a_b_c_A": [5.192, 4.975, 5.013], "angles_deg": [89.6, 89.1, 90.0]}, "gap_eV": {"r²SCAN+rVV10": 4.3, "r²SCAN": 4.33, "PBEsol": 3.78, "LDA": 3.8, "HSE06": 5.44}, "lowest_sites_found": [{"what": "anion vacancy", "bonded_sites": ["Ga", "Hf", "Zr"], "nearest_dopant_A": 2.1, "nearest_vacancy_A": 2.8}, {"what": "anion vacancy", "bonded_sites": ["Ga", "Zr", "Zr"], "nearest_dopant_A": 2.2, "nearest_vacancy_A": 2.8}]}, "monoclinic (P2₁/c)": {"search": "PET-MAD relaxed 22 starts, of which 22 kept this phase, and r²SCAN+rVV10 refined 3.", "r²SCAN+rVV10": {"a_b_c_A": [5.251, 5.015, 5.254], "angles_deg": [98.6, 88.9, 90.0], "volume_per_cation_site_A3": 34.19, "by_element": {"Ga": {"coordination": 5.1, "bond_A": 1.962, "bader_charge_e": 2.01}, "Hf": {"coordination": 6.6, "bond_A": 2.121, "bader_charge_e": 2.72}, "Zr": {"coordination": 6.4, "bond_A": 2.128, "bader_charge_e": 2.67}, "O": {"coordination": 3.3, "bond_A": 2.104, "bader_charge_e": -1.35}}, "mean_stress_in_the_plane_GPa": 0.9}, "PBEsol": {"a_b_c_A": [5.244, 5.013, 5.259], "angles_deg": [98.9, 89.0, 90.0]}, "LDA": {"a_b_c_A": [5.192, 4.975, 5.216], "angles_deg": [98.8, 89.0, 90.0]}, "gap_eV": {"r²SCAN+rVV10": 4.18, "PBEsol": 3.72, "LDA": 3.72, "HSE06": 5.32}, "last_filled_and_first_empty_levels'_shifts_from_the_polar_phase_eV": {"HSE06": [-0.03, -0.14]}, "lowest_sites_found": [{"what": "anion vacancy", "bonded_sites": ["Ga", "Hf", "Zr"], "nearest_dopant_A": 2.1, "nearest_vacancy_A": 5.6}, {"what": "anion vacancy", "bonded_sites": ["Ga", "Zr", "Zr"], "nearest_dopant_A": 2.0, "nearest_vacancy_A": 5.6}]}, "antipolar orthorhombic (Pbca)": {"search": "PET-MAD relaxed 18 starts, of which 18 kept this phase, and r²SCAN+rVV10 refined 2.", "r²SCAN+rVV10": {"a_b_c_A": [5.251, 5.015, 5.024], "angles_deg": [90.1, 89.0, 90.0], "volume_per_cation_site_A3": 33.07, "by_element": {"Ga": {"coordination": 5.4, "bond_A": 2.006, "bader_charge_e": 2.01}, "Hf": {"coordination": 6.5, "bond_A": 2.121, "bader_charge_e": 2.72}, "Zr": {"coordination": 6.7, "bond_A": 2.148, "bader_charge_e": 2.69}, "O": {"coordination": 3.3, "bond_A": 2.116, "bader_charge_e": -1.35}}, "mean_stress_in_the_plane_GPa": 3.1}, "r²SCAN": {"a_b_c_A": [5.272, 5.027, 5.037], "angles_deg": [90.0, 88.9, 90.0]}, "PBEsol": {"a_b_c_A": [5.244, 5.013, 5.02], "angles_deg": [90.1, 89.0, 90.0]}, "LDA": {"a_b_c_A": [5.192, 4.975, 4.978], "angles_deg": [90.1, 89.1, 90.0]}, "gap_eV": {"r²SCAN+rVV10": 4.33, "r²SCAN": 4.32, "PBEsol": 3.79, "LDA": 3.79, "HSE06": 5.46}, "last_filled_and_first_empty_levels'_shifts_from_the_polar_phase_eV": {"HSE06": [0.0, 0.01]}, "lowest_sites_found": [{"what": "anion vacancy", "bonded_sites": ["Ga", "Hf", "Hf"], "nearest_dopant_A": 2.1, "nearest_vacancy_A": 2.9}, {"what": "anion vacancy", "bonded_sites": ["Ga", "Ga", "Hf", "Hf"], "nearest_dopant_A": 2.2, "nearest_vacancy_A": 2.9}]}, "tetragonal (P4₂/nmc)": {"search": "PET-MAD relaxed 17 starts, of which 17 kept this phase, and r²SCAN+rVV10 refined 1.", "r²SCAN+rVV10": {"a_b_c_A": [5.251, 5.015, 5.052], "angles_deg": [89.7, 89.5, 90.0], "volume_per_cation_site_A3": 33.26, "by_element": {"Ga": {"coordination": 4.2, "bond_A": 1.896, "bader_charge_e": 1.98}, "Hf": {"coordination": 6.4, "bond_A": 2.123, "bader_charge_e": 2.73}, "Zr": {"coordination": 6.6, "bond_A": 2.148, "bader_charge_e": 2.69}, "O": {"coordination": 3.1, "bond_A": 2.103, "bader_charge_e": -1.35}}, "mean_stress_in_the_plane_GPa": 1.9, "rms_shift_from_the_pure_phase_A": 0.36, "share_of_Hf_and_Zr_with_eight_bonds_of_those_that_vacancies_allow": 0.48}, "r²SCAN": {"a_b_c_A": [5.272, 5.027, 5.067], "angles_deg": [89.6, 89.5, 90.0]}, "PBEsol": {"a_b_c_A": [5.244, 5.013, 5.049], "angles_deg": [89.7, 89.3, 90.0]}, "LDA": {"a_b_c_A": [5.192, 4.975, 5.005], "angles_deg": [89.7, 89.3, 90.0]}, "gap_eV": {"r²SCAN+rVV10": 4.26, "r²SCAN": 4.3, "PBEsol": 3.72, "LDA": 3.7, "HSE06": 5.4}, "last_filled_and_first_empty_levels'_shifts_from_the_polar_phase_eV": {"HSE06": [-0.06, -0.1]}, "lowest_sites_found": [{"what": "anion vacancy", "bonded_sites": ["Ga", "Ga", "Hf", "Zr"], "nearest_dopant_A": 2.1, "nearest_vacancy_A": 3.3}, {"what": "anion vacancy", "bonded_sites": ["Ga", "Hf", "Hf", "Zr"], "nearest_dopant_A": 2.1, "nearest_vacancy_A": 3.3}]}, "best-oriented polar": {"search": "PET-MAD relaxed 18 starts, of which 18 kept this phase, and r²SCAN+rVV10 refined 2.", "r²SCAN+rVV10": {"a_b_c_A": [5.251, 5.015, 5.061], "angles_deg": [89.6, 89.1, 90.0], "volume_per_cation_site_A3": 33.32, "by_element": {"Ga": {"coordination": 5.1, "bond_A": 1.96, "bader_charge_e": 2.0}, "Hf": {"coordination": 6.4, "bond_A": 2.116, "bader_charge_e": 2.72}, "Zr": {"coordination": 6.4, "bond_A": 2.129, "bader_charge_e": 2.68}, "O": {"coordination": 3.2, "bond_A": 2.101, "bader_charge_e": -1.35}}, "mean_stress_in_the_plane_GPa": -0.1}, "r²SCAN": {"a_b_c_A": [5.272, 5.027, 5.075], "angles_deg": [89.5, 89.1, 90.0]}, "PBEsol": {"a_b_c_A": [5.244, 5.013, 5.056], "angles_deg": [89.5, 89.1, 90.0]}, "LDA": {"a_b_c_A": [5.192, 4.975, 5.013], "angles_deg": [89.6, 89.1, 90.0]}, "gap_eV": {"r²SCAN+rVV10": 4.3, "r²SCAN": 4.33, "PBEsol": 3.78, "LDA": 3.8, "HSE06": 5.44}, "last_filled_and_first_empty_levels'_shifts_from_the_polar_phase_eV": {"HSE06": [0.0, 0.0]}}, "non-polar orthorhombic (Pbcn)": {"not_found": "It wasn't found without stress, so it wasn't tried as a film."}}, "r²SCAN+rVV10_structure_of_the_polar_phase": {"cell_A": [[10.503, 0.0, 0.0], [0.0, 10.03, 0.0], [0.152, 0.079, 10.121]], "fractional_positions": {"Ga": "0.0008 0.0013 0.0110; 0.2121 0.5023 0.2581; 0.5325 0.4967 0.5148; 0.5032 0.7098 0.7256", "Hf": "0.0178 0.0092 0.4957; 0.9763 0.2333 0.7493; 0.0091 0.5002 0.5020; 0.9899 0.7457 0.2435; 0.2633 0.2493 0.5031; 0.2583 0.7253 0.4703; 0.4907 0.2689 0.2721; 0.4788 0.2434 0.7559; 0.5249 0.5169 0.9891; 0.4919 0.7335 0.2502; 0.7178 0.0010 0.7561; 0.7623 0.2423 0.9977; 0.7638 0.2336 0.4981; 0.7708 0.7470 0.9952", "Zr": "0.9867 0.2390 0.2425; 0.0171 0.5083 0.9954; 0.9882 0.7484 0.7440; 0.2423 0.0151 0.2412; 0.2296 0.0264 0.7615; 0.2706 0.2714 0.0254; 0.2376 0.5134 0.7399; 0.2683 0.7332 0.9937; 0.5058 0.0200 0.0243; 0.5080 0.0033 0.5003; 0.7362 0.0069 0.2492; 0.7372 0.5065 0.2495; 0.7432 0.5067 0.7475; 0.7648 0.7419 0.4979", "O": "0.1433 0.1478 0.1272; 0.1161 0.1426 0.3739; 0.1259 0.1546 0.6247; 0.0871 0.1028 0.8781; 0.0744 0.4032 0.1693; 0.1782 0.4110 0.4295; 0.0638 0.4103 0.6805; 0.1858 0.4150 0.9198; 0.1449 0.6378 0.1257; 0.0991 0.6365 0.3733; 0.1400 0.6464 0.6182; 0.1159 0.6490 0.8713; 0.0843 0.8997 0.1446; 0.1763 0.8970 0.4000; 0.0863 0.9049 0.6611; 0.2851 0.8580 0.8371; 0.3961 0.1397 0.1449; 0.3630 0.1146 0.3847; 0.3770 0.1000 0.6351; 0.3497 0.1189 0.8966; 0.3243 0.3713 0.1894; 0.4304 0.3576 0.4425; 0.3143 0.3394 0.6813; 0.4349 0.3529 0.9274; 0.4107 0.6419 0.0933; 0.3363 0.6226 0.3262; 0.3914 0.6188 0.5979; 0.3799 0.6146 0.8527; 0.3415 0.8897 0.1080; 0.4184 0.8439 0.4169; 0.6387 0.1424 0.1271; 0.6135 0.1419 0.3788; 0.6277 0.1339 0.6294; 0.5984 0.1437 0.8820; 0.5725 0.4144 0.1671; 0.6750 0.3966 0.4203; 0.5682 0.4055 0.6835; 0.6893 0.4126 0.9246; 0.6481 0.6479 0.1234; 0.6023 0.6317 0.3755; 0.6418 0.6291 0.6175; 0.6212 0.6524 0.8648; 0.5687 0.9101 0.1885; 0.6758 0.9053 0.4293; 0.5432 0.8867 0.6797; 0.6621 0.9059 0.9348; 0.8892 0.1042 0.1130; 0.8651 0.1057 0.3695; 0.8822 0.0988 0.6185; 0.8374 0.1183 0.8598; 0.8206 0.3399 0.1726; 0.9273 0.3404 0.4207; 0.8198 0.3397 0.6670; 0.9355 0.3386 0.9245; 0.8937 0.6115 0.1235; 0.8587 0.6082 0.3745; 0.8896 0.6116 0.6239; 0.8693 0.6112 0.8739; 0.8239 0.8450 0.1720; 0.9301 0.8470 0.4196; 0.8131 0.8417 0.6796; 0.9341 0.8557 0.9197"}}, "notes_on_the_results": {"doubts": ["In r²SCAN, the monoclinic phase distorted past our own limits for counting it as that phase. It ended 0.22 Å rms from the pure monoclinic phase, with 4 atoms over 0.7 Å from its sites, and 9% of the way to the antipolar phase.", "The cell that is listed as tetragonal is so only on average. It has distorted with the cell's own period, and only 48% of the Hf and Zr that could have eight bonds keep them. An undistorted tetragonal phase would lie higher."]}, "run_times": ["one phase's search with PET-MAD, and its r²SCAN+rVV10 relaxations in our DFT code, 5 runs (94 atoms): 1,280 to 3,636 s each on 4 vCPUs (AMD EPYC).", "one phase's search with PET-MAD, and its r²SCAN+rVV10 relaxations in our DFT code, 5 runs (94 atoms): 2,052 to 5,879 s each on 8 vCPUs (AMD EPYC, Intel Xeon).", "tighter r²SCAN+rVV10 relaxations of the phases in our DFT code, 6 runs (94 atoms): 53 to 101 s each on 8 vCPUs (AMD EPYC, AMD EPYC 9755).", "one phase's r²SCAN+rVV10 relaxations in our DFT code as a clamped film, with starts and steps from PET-MAD, 5 runs (94 atoms): 144 to 320 s each on 8 vCPUs (AMD EPYC, AMD EPYC 9755, Intel Xeon).", "r²SCAN+rVV10 single points in our DFT code, with a search for lower electronic states and Bader charges (94 atoms): 1,900 s on 8 vCPUs (AMD EPYC 9755).", "the phases, bands and saddle relaxed again in r²SCAN, in our DFT code, with steps from PET-MAD (94 atoms): 1,341 s on 8 vCPUs (AMD EPYC 9755).", "tighter r²SCAN relaxations of the phases in our DFT code (94 atoms): 268 s on 8 vCPUs (AMD EPYC 9755).", "r²SCAN single points in our DFT code, with a search for lower electronic states (94 atoms): 792 s on 8 vCPUs (AMD EPYC 9755).", "the phases, bands and saddle relaxed again in PBEsol, in our DFT code, with steps from PET-MAD (94 atoms): 859 s on 8 vCPUs (AMD EPYC 9755).", "tighter PBEsol relaxations of the phases in our DFT code (94 atoms): 188 s on 8 vCPUs (AMD EPYC 9755).", "PBEsol single points in our DFT code, with a search for lower electronic states (94 atoms): 144 s on 8 vCPUs (AMD EPYC 9755).", "the phases, bands and saddle relaxed again in LDA, in our DFT code, with steps from PET-MAD (94 atoms): 913 s on 8 vCPUs (AMD EPYC 9755).", "tighter LDA relaxations of the phases in our DFT code (94 atoms): 238 s on 8 vCPUs (AMD EPYC 9755).", "LDA single points in our DFT code, with a search for lower electronic states (94 atoms): 171 s on 8 vCPUs (AMD EPYC 9755).", "HSE06 single points in our DFT code, with a search for lower electronic states (94 atoms): 64 s on one H100."]}